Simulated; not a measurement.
{"formula": "Mg2ZrRh4Sn", "space_group": "P4/mmm", "property": "band gap", "method": {"name": "HSE06, without phonons or spin–orbit coupling", "program": "dft", "known_error": "In our tests HSE06 closed several narrow gaps, of up to 0.3 eV, and an optical one of 0.75 eV. A zero can also be false where the real crystal has a lower symmetry."}, "structure": {"cell": {"a": 4.425, "c": 6.455}, "sites": [["Mg", "1a", 0, 0, 0], ["Mg", "1d", 0.5, 0.5, 0.5], ["Zr", "1b", 0, 0, 0.5], ["Rh", "4i", 0, 0.5, 0.2474], ["Sn", "1c", 0.5, 0.5, 0]], "relaxed_in": "r²SCAN", "starting_structure": "a calculated one from the Open Quantum Materials Database"}, "values": {"band_gap_eV": 0.0, "band_gap_with_spin_orbit_eV": null}, "ground_state": {"method": "r²SCAN", "program": "dft", "energy_above_hull_meV_per_atom": 0, "band_gap_eV": 0.0, "band_gap_with_spin_orbit_eV": 0.0, "magnetic_order": "none"}, "notes_on_the_results": {"notes": ["HSE06 with spin–orbit coupling wasn't run, since so plain a metal would have no gap with it either."]}, "run_times": {"this_property": ["HSE06 single point with band energies (8 atoms, 108 k-points, bands at 8 k-points): 99 s on 16 vCPUs (AMD EPYC)."]}}